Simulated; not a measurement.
{"formula": "Ba6PdN", "space_group": "C2/m", "property": "Bader charges", "method": {"name": "r²SCAN+rVV10, with Bader's analysis of the density", "program": "our DFT code", "known_error": "In our tests on over 100 crystals, our DFT code's and VASP's mean charges of an element differed by 0.01 e in the median, and by about 0.3 e at most, in perchlorates, where our DFT code's match a calculation with all the electrons."}, "notes": ["Sites are numbered by element in the order of the structure's list, and are given only where an element's atoms differ by 0.05 e or more.", "A Bader charge is not an oxidation state: in a salt it's usually smaller, and in an alloy it also counts how the atoms share the space.", "Our own script averages the atoms' charges, and gives any maximum of the density on a bond between two like atoms of a non-metal or metalloid to those atoms.", "The remaining notes are on the crystal's structure and ground state.", "r²SCAN+rVV10 can give a metal moments that are too large, or that the real one lacks, and can choose the wrong order."], "caution": "Some of these results are doubtful; see the notes after them.", "structure": {"cell": {"a": 7.7, "b": 13.415, "c": 7.391, "beta": 109.06}, "sites": [["Ba", "4i", 0.2561, 0, 0.7091], ["Ba", "8j", 0.2085, 0.356, 0.7424], ["Pd", "2a", 0, 0, 0], ["N", "2d", 0, 0.5, 0.5]], "relaxed_in": "r²SCAN+rVV10", "starting_structure": "a calculated one from the Alexandria database"}, "values": {"mean_charges_e": null}, "ground_state": {"method": "r²SCAN+rVV10", "program": "our DFT code", "energy_above_hull_meV_per_atom": 50, "magnetic_order": "ferromagnetic", "kind_of_order_is_decided_in_this_method": false}, "notes_on_the_results": {"notes": ["A run for this analysis departs from the ground state's: a moment differs by 1.13 μB. So one of the two isn't converged, or they are in different states. For that reason its figures, which follow, don't count as the crystal's values.", "Bader charges, in e, as each element's mean: Ba +0.60, Pd −1.74 and N −1.86.", "Where an element's atoms differ, their charges by site are: Ba1 +0.35 and Ba2 +0.72.", "The atoms' regions have mean volumes, in Å³, of: Ba 49.0, Pd 46.4 and N 20.6.", "The remaining notes are on the crystal's structure and ground state.", "The magnetic order is undecided, since no order with opposed spins was tried."]}, "run_times": {"this_property": ["Our DFT code, r²SCAN+rVV10 single point with Bader charges, 2 runs (8 atoms, 270 k-points, spin-polarised): 1.8 to 8.4 min each on 16 vCPUs (AMD EPYC)."]}}